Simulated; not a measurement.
{"formula": "CrNi14Si", "space_group": "P4/mmm", "property": "magnetic ground state among collinear orders", "method": {"name": "r²SCAN", "program": "dft", "known_error": "On metals of V to Ni other than oxides and halides in our tests, it told rightly whether a magnet has a net moment or is an antiferromagnet in 82 of 96, made strong magnets' net moments 14% too large on average, and gave moments to 13 of 22 that have no magnetic order. Its competing phases and elements may have used any of our builds. Put on one zero, their energies agreed within 0.13 meV per atom in nine of ten, but about one magnetic run in fifty ended in another state."}, "notes": ["The moments are spins alone, and a site's is that within a sphere whose radius is about 0.4 of its atom's shortest bond.", "A label such as Ni1 counts that element's sites, in the structure's order.", "Moments that are too large can reverse the polarisation's sign, as they do in iron.", "r²SCAN puts the magnetic metals Cr, Fe and Co too low in energy beside many of their compounds, so one that has been made can seem unstable, most of all where that element is among its competing phases.", "In our tests r²SCAN made most magnetic metals' net moments too large, a few by over half. A weak moment can be several times too large, and even a large one may not be real."], "caution": "Some of these results are doubtful; see the notes after them.", "values": {"magnetic_order": "ferrimagnetic", "kind_of_order_is_decided_in_this_method": true, "net_moment_μB_per_formula_unit": 4.87, "magnetisation_T": 0.33, "site_moments_μB": {"Cr": -2.58, "Ni1": 0.92, "Ni2": 0.86, "Ni3": 0.73, "Ni4": 0.35, "Ni5": 0.55}, "spin_polarisation_at_fermi_level_percent": -73, "list_of_orders": [{"order": "the ground state's order (spins opposed in all of the Cr–Ni1 pairs at 3.49 Å, none of the Cr–Cr pairs at 4.94 Å and none at 6.98 Å)", "energy_meV_per_magnetic_atom": -7.3}, {"order": "parallel spins", "energy_meV_per_magnetic_atom": 0}, {"order": "spins opposed in none of the Cr–Ni1 pairs at 3.49 Å, half of the Cr–Cr pairs at 4.94 Å and 2/3 at 6.98 Å", "energy_meV_per_magnetic_atom": 26}]}, "structure": {"cell": {"a": 4.939, "c": 6.98}, "sites": [["Cr", "1a", 0, 0, 0], ["Ni", "1b", 0, 0, 0.5], ["Ni", "1d", 0.5, 0.5, 0.5], ["Ni", "2e", 0, 0.5, 0.5], ["Ni", "2f", 0, 0.5, 0], ["Ni", "8r", 0.252, 0.252, 0.2512], ["Si", "1c", 0.5, 0.5, 0]], "relaxed_in": "r²SCAN", "starting_structure": "a calculated one from the Alexandria database"}, "ground_state": {"method": "r²SCAN", "program": "dft", "energy_above_hull_meV_per_atom": 32}, "notes_on_the_results": {"notes": ["By their coarse meshes of k-points, the list's energies can be several meV off.", "The polarisation is averaged over about 0.1 eV, and is negative since it favours the minority spin.", "Spins are parallel out to 2.46 Å, and opposed in all of the Cr–Ni5 pairs at 2.48 Å and in none of the Ni5–Ni5 pairs at 2.49 Å. That leaves out the Ni atoms with smaller moments.", "This is the lowest state found from eight collinear starts. The list's distances and energies, per magnetic atom, are from rougher runs with fewer k-points, on the structure relaxed from parallel spins. With the two compared states relaxed and with the full k-points, this state lies 8.2 meV per magnetic atom below parallel spins. The list leaves out further states, from +26 up. The atoms that count as magnetic here are all of the Cr and 6/7 of the Ni."]}}